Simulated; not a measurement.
{"formula": "MgZnSi2P4", "space_group": "I-4", "property": "core-level shift in X-ray photoemission", "of": {"line": "P 2p", "reference": "CoP, in space group 62"}, "method": {"name": "r²SCAN without spin–orbit coupling, with a core electron taken out of one atom in a supercell of 64 atoms, and the valence electrons relaxed (ΔSCF). Our own script subtracts the reference crystal's result", "program": "VASP 6.6.1, with our DFT code and pydefect 0.10.1 for a charged supercell's images", "known_error": "In our tests on 31 lines of mostly covalent crystals with a gap and no oxygen or halogen, it missed the measured shifts by 0.3 eV on average, usually too high, and by about 0.9 in diamond, AlN and ZnS, while in ionic oxides most shifts were about 1 eV too high."}, "notes": ["The hole leaves the supercell charged. The screening part includes a correction of +0.22 eV for its periodic images, with the electrons' permittivity of 8.6 to 8.7 that our DFT code gives in r²SCAN.", "Counted from the valence band's top, as the known error's measurements of such crystals are too, a shift tells as much of that top as of the atom's charge. Counted from the Fermi level, as most spectra are, the line would lie higher by up to that top's real distance from the conduction band. The top is r²SCAN's, whose error differs between kinds of state, so a small shift between two crystals with unlike tops may be the functional's.", "A positive shift is a higher binding energy than the reference's. The initial-state part is from the level's depth in the ground state, and the screening part is positive where the hole is screened less well than in the reference. Satellites, vibrations and surfaces are left out.", "The level's depth is from the crystal's own cell, and the screening part from two runs of the supercell with the same settings, with the hole and without. There the hole's atom is a species of its own, and the others may have softer PAW files.", "The reference was calculated at its measured structure.", "The remaining notes are on the crystal's structure and ground state.", "The gap in r²SCAN is typically 20 to 30% too narrow, by our tests."], "values": {"binding_energy_from_the_valence_band_top_eV": 127.65, "binding_energy_shift_eV": -1.85, "initial_state_part_eV": -2.51, "screening_part_eV": 0.66, "counted_from": "the valence band's top", "reference_counted_from": "the Fermi level"}, "structure": {"cell": {"a": 5.525, "c": 10.435}, "sites": [["Mg", "2a", 0, 0, 0], ["Zn", "2c", 0, 0.5, 0.25], ["Si", "2b", 0, 0, 0.5], ["Si", "2d", 0, 0.5, 0.75], ["P", "8g", 0.2201, 0.2413, 0.6289]], "relaxed_in": "r²SCAN", "starting_structure": "a calculated one from the Open Quantum Materials Database"}, "ground_state": {"method": "r²SCAN", "program": "our DFT code", "energy_above_hull_meV_per_atom": 16, "magnetic_order": "none"}, "run_times": {"this_property": ["Our DFT code, r²SCAN DFPT permittivity and Born charges with their ground state (8 atoms, 128 k-points, 128-point k-mesh for the density and further k-points of its own for the field's response): 13 s on 16 vCPUs (AMD EPYC).", "pydefect, image-charge correction: 2 s on 4 vCPUs (AMD EPYC).", "Its runs, timed or not, include those on its reference."]}}